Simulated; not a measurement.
{"formula": "YPd2Zn9", "space_group": "I4_1/amd", "property": "electric field gradients and quadrupole couplings", "method": {"name": "r²SCAN", "program": "our DFT code", "known_error": "In our tests on 74 crystals, 83 quadrupole couplings of various elements lay typically 10% from the measured ones, and within 25% four times in five, though small ones can be far off."}, "notes": ["The gradients are for atoms at rest. Vzz is the tensor's principal value of largest size. A coupling is the size of eQVzz/h, for the isotope's tabulated quadrupole moment Q (Stone, IAEA, INDC(NDS)-0833, 2021). A site's number counts its element's sites in the structure's order.", "The gradient at Pd is what is left of large parts that cancel. In our repeats of gradients over 0.3 × 10²¹ V/m² that passed our other checks, our DFT code's and VASP's sizes differed by over a quarter at 3 of 36 sites of Pd and 12 of 55 of Pt."], "caution": "Some of these results are doubtful; see the notes after them.", "values": {"sites": {"Y": {"Vzz_1e21_V_per_m2": -0.23, "asymmetry": 0.0}, "Pd": {"Vzz_1e21_V_per_m2": -3.22, "asymmetry": 0.71, "isotope": "105Pd", "quadrupole_coupling_size_MHz": 51.3, "highest_NQR_line_MHz": 14.3}, "Zn1": {"Vzz_1e21_V_per_m2": 1.64, "asymmetry": 0.0, "Vzz_axis": "along c", "isotope": "67Zn", "quadrupole_coupling_size_MHz": 4.82, "highest_NQR_line_MHz": 1.45}, "Zn2": {"Vzz_1e21_V_per_m2": -2.65, "asymmetry": 0.91, "Vzz_axis": "towards a neighbouring Zn", "isotope": "67Zn", "quadrupole_coupling_size_MHz": 7.82, "highest_NQR_line_MHz": 2.1}}}, "structure": {"origin_choice": 2, "cell": {"a": 10.42, "c": 6.845}, "sites": [["Y", "4a", 0, 0.75, 0.125], ["Pd", "8d", 0, 0, 0.5], ["Zn", "4b", 0, 0.25, 0.375], ["Zn", "32i", 0.1209, 0.0429, 0.1757]], "relaxed_in": "r²SCAN", "starting_structure": "a calculated one from the Alexandria database"}, "ground_state": {"method": "r²SCAN", "program": "our DFT code", "energy_above_hull_meV_per_atom": 18, "magnetic_order": "none"}, "notes_on_the_results": {"notes": ["At Y and Pd, a coarser mesh of k-points may change the gradient by up to a quarter, or by 0.04 × 10²¹ V/m² where it is small.", "Where the asymmetry is near 1, Vzz's sign and axis say little."]}, "run_times": {"this_property": ["Our DFT code, r²SCAN single point with electric field gradients, 2 runs (24 atoms): 26 s (256 k-points) and 29 s (500 k-points) on 16 vCPUs (Intel Xeon)."]}}